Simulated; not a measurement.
{"formula": "ZrMn4B2", "space_group": "Cmmm", "property": "orbital make-up of the electronic states", "method": {"name": "r²SCAN, with Löwdin's projections of the states", "program": "our DFT code", "known_error": "In our tests on 61 crystals, our DFT code and VASP agreed within 0.05 eV on a centre and 1 point on a share nine times in ten, but another choice of orbitals often changes a share by 10 to 60% of itself, and typically moves a centre by 0.1 eV, or by 0.3 for an early metal's d and 0.7 for a metal's p."}, "notes": ["Our DFT code projects the states on free atoms' orbitals, made orthogonal by Löwdin's method, and our own script averages over energy, so counts and shares are approximate.", "A shell's centre is the mean energy of the middle 80% of its filled states, over all its element's atoms, and its marks are the means around their 10% and 90% points. Its count includes its share of the bonds, so a formally empty shell has one too.", "Energies are from the Fermi level, and states are counted down to −12 eV, or −17 for Zr 4d and B 2p. A shell may have gaps between its marks, so its centre is a mean and needn't be a level. Weight in a distant band can pull a mark far out, and the centre too.", "Densities of states are of both spins, and are converged to about 5%, except beside narrow peaks and in dips. Those at the Fermi level are averaged over about 0.1 eV, so beside a steep edge they take in its tail.", "The rest of the states lies in shells that aren't named, such as most elements' outer s, or in no orbital, as between the atoms. Most metals' empty p shells aren't projected on, so their neighbours' counts and shares take in part of that weight.", "The remaining notes are on the crystal's structure and ground state.", "r²SCAN can give a metal moments that are too large, or that the real one lacks, and can choose the wrong order."], "values": {"filled_shells": {"Zr 4d": {"electrons_per_atom": 3.0, "centre_eV": -2.99, "lower_mark_eV": -7.2, "upper_mark_eV": -0.7}, "Mn 3d": {"electrons_per_atom": 5.7, "centre_eV": -2.88, "lower_mark_eV": -4.6, "upper_mark_eV": -0.9}, "B 2p": {"electrons_per_atom": 2.8, "centre_eV": -3.6, "lower_mark_eV": -6.7, "upper_mark_eV": -1.1}}, "states_at_the_fermi_level_per_eV_per_atom": 0.39, "mean_states_per_eV_per_atom_in_ranges_from_the_fermi_level": {"−1.5 to 0 eV": 0.58, "−0.3 to 0 eV": 0.52, "0 to 0.3 eV": 0.38, "0 to 1.5 eV": 0.81}, "shares_at_the_fermi_level_percent": {"Mn 3d": 71, "Zr 4d": 11, "B 2p": 9, "the rest": 9}, "states_at_the_fermi_level_per_eV_per_atom_of_its_element": {"Zr 4d": 0.29, "Mn 3d": 0.49, "B 2p": 0.12}}, "structure": {"cell": {"a": 3.403, "b": 13.27, "c": 3.609}, "sites": [["Zr", "2a", 0, 0, 0], ["Mn", "4i", 0, 0.326, 0], ["Mn", "4j", 0, 0.1761, 0.5], ["B", "4j", 0, 0.4325, 0.5]], "relaxed_in": "r²SCAN", "starting_structure": "a calculated one from the Alexandria database"}, "ground_state": {"method": "r²SCAN", "program": "our DFT code", "energy_above_hull_meV_per_atom": 103, "magnetic_order": "antiferromagnetic"}, "notes_on_the_results": {"notes": ["Within 1.5 eV of the Fermi level the density of states, per eV and atom and averaged over about 0.1 eV, is highest (1.27) at +1.20 eV. Within 1.5 eV of the Fermi level it is lowest (0.35) at +0.10 eV."]}, "run_times": {"this_property": ["Our DFT code, r²SCAN single point with density of states (14 atoms, 300 k-points, 1,710-point k-mesh for the density of states, spin-polarised): 51 s on 16 vCPUs (AMD EPYC)."]}}